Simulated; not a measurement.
{"step": "Ti(NH2)F4* → Ti(HF)(NH)F3*", "face": "TiN(100)", "about": "Part of a network of reactions for the thermal atomic layer deposition of TiN on itself. The slab was cut from the crystal at rev-vdW-DF2's lattice (a = 4.230 Å), and is 6.4 Å thick, with its lowest 50% of atoms held and N and Ti outermost. In rev-vdW-DF2 it had the lowest surface energy of 6 endings with the film's own formula, of 6 low-index faces that aren't polar, each in its smallest cell. In rev-vdW-DF2's tests of this slab with Cl, CO and an adatom, a finer k-mesh than the energies' moved an energy of adsorption by up to 0.03 eV (1.4%), a wider cell (where the site was the same) by 0.010 eV (0.5%), and more held layers by 0.12 eV (6.2%), where the percentages are of those energies' mean size. Its low work function can bring the program's warning of density in the vacuum, but 7.5 Å more vacuum moved the energies of NH₃, NH₂ and Br by under 0.001 eV (0.1% of their binding). Vibrations are taken on a rigid slab, so by the reduced mass the stretch of a bond to one of its N, other than H's, can be a quarter or more too low.", "method": "Plane-wave PAW DFT in our DFT code. rev-vdW-DF2 made the structures and vibrations, from starts that learned potentials proposed, and r²SCAN+rVV10, optB88-vdW and RPBE are single points on those structures. optB88-vdW is close kin to rev-vdW-DF2, so their agreement shows little, and RPBE has no dispersion, so it binds large fragments too weakly. A star marks what is adsorbed. Each fragment is alone in its cell on a clean face, where a film that grows is crowded and rough. Energies are electronic, with no zero-point energy unless they say so. The slab is Ti48N48, with its lowest 48 atoms held, in a cell of 1.07 nm² by 25 Å, with a dipole correction. Its k-mesh is 2×2 shifted for structures and 3×3 for energies, which are extrapolated from a Gaussian smearing of 0.2 eV. Each energy had a search for lower electronic states. rev-vdW-DF2's also tested for a magnet, and the other methods have spin only where it found one. Wavenumbers are with the slab held still, so by the reduced mass the stretch of a bond to one of its atoms is too low, by up to about half where that atom is much the lighter. Reactants and products are each at their lowest found, and apart, from runs that aren't among those timed here. Atoms count as bonded within 1.22 times the sum of their covalent radii plus 0.1 Å, and hollows of different stacking aren't told apart.", "search": "The learned potential PET-MAD began 18 scans and 40 guesses with the bonds half made, and refined the lowest, which it also tried at 24 other places. Another learned potential climbed from 32 copies of the lowest tops. DFT tried 2 of the lowest paths, and a lower one may exist. Moves between sites and conformers are taken to be faster than the step. One calculator jumped between all these structures, which is the likely cause of any warning on its trajectory's energy.", "known_errors": ["Against 15 barriers of small molecules on Ru, Rh, Ir and NiAl, derived from measurements (three are those of functionals that match molecular beams, one of them RPBE), the mean absolute error was 0.41 eV (46% of the mean size) in rev-vdW-DF2, 0.50 (55%) in r²SCAN+rVV10, 0.35 (39%) in optB88-vdW and 0.16 (18%) in RPBE. On average rev-vdW-DF2 put the 7 from the gas 0.56 eV (77%) too low, the 5 splittings on the surface 0.29 eV (31%) too low and the 3 recombinations 0.28 eV (22%) too high. In rev-vdW-DF2, 29 differences between them of over 0.2 eV (0.87 on average) were 58% off, and 86% had the right sign. So rev-vdW-DF2 missed our pass mark (0.2 eV and 25%, with differences under 50% off and 85% right in sign). RPBE met it. Trends between faces are barely tested. No measured case had a halogen, a precursor or a large ligand, or was on Mo or a silicide.", "In all 26 whole reactions that were checked against tabulated enthalpies (of metal halides, carbonyls and RuO₄), all four methods put the way from the gaseous precursor to the film too far uphill, by a mean 1.6 to 1.9 eV a molecule (47% to 57% of the mean size). Their spread doesn't show this error, and how it's shared among the steps is unknown.", "A random 162 steps were searched again on PET-MAD alone, about three times as hard and from another seed. In rev-vdW-DF2 its top was over 0.1 eV lower (about 14% of a typical barrier) in 24, and that much higher in 11. Only 10 of the lower ones were converged saddles that lead to the products, and those were at most 0.5 eV lower.", "As a test of the program alone, VASP made r²SCAN+rVV10 single points on the same structures for 1099 steps of smaller fragments without spin. Its barriers differed from our DFT code's by a mean 0.004 eV (0.6% of their mean size), and by at most 0.03."], "outcome": "On the lowest proposed path DFT found no saddle, and its products relaxed straight back to the reactants. The path may rise further, so the barrier is a lower bound for it. The top is no stationary point: DFT relaxed it with its reacting coordinates held where PET-MAD's path was highest, and with springs on any other bond within the adsorbate that was about to part.", "top_above_the_reactants_eV": {"rev-vdW-DF2": 1.66, "r²SCAN+rVV10": 1.75, "optB88-vdW": 1.71, "RPBE": 1.67, "range": "0.09 eV, 5% of their mean size (0.09 eV without RPBE)"}, "reaction_energy_eV": {"rev-vdW-DF2": 1.62, "r²SCAN+rVV10": 1.74, "optB88-vdW": 1.66, "RPBE": 1.63, "range": "0.12 eV, 7% of their mean size (0.12 eV without RPBE)", "signs": "agree"}, "rates": {"about": "By transition-state theory, at kT/h over the highest in free energy of the top and the two sides, with no tunnelling, diffusion or count of equivalent paths. Where two fragments meet, a constant is per site, and is to be multiplied by both coverages. The adsorbate's atoms vibrate harmonically on a rigid slab, with imaginary modes and those under 50 cm⁻¹ raised to that, which understates the entropy of what is loosely bound.", "°C": [200, 300, 400], "forward": {"rev-vdW-DF2_zero_point_change_to_the_top_eV": -0.15, "rev-vdW-DF2_prefactor_over_the_top_at_300_°C_per_s": "4.7e+12", "log10_rate_constant_per_s": {"rev-vdW-DF2": [-3.4, -0.6, 1.4], "r²SCAN+rVV10": [-4.5, -1.3, 0.8], "optB88-vdW": [-3.9, -1.0, 1.1], "RPBE": [-3.5, -0.7, 1.3], "range": [1.1, 0.7, 0.6], "range_without_RPBE": [1.1, 0.7, 0.6]}}, "backward": {"rev-vdW-DF2_zero_point_change_to_the_top_eV": -0.08, "rev-vdW-DF2_prefactor_over_the_top_at_300_°C_per_s": "2.8e+12", "log10_rate_constant_per_s": {"rev-vdW-DF2": [12.9, 12.8, 12.8], "r²SCAN+rVV10": [13.0, 13.1, 13.0], "optB88-vdW": [12.8, 12.7, 12.7], "RPBE": [12.9, 12.8, 12.8], "range": [0.2, 0.4, 0.3], "range_without_RPBE": [0.2, 0.4, 0.3]}}}, "in_rev-vdW-DF2": {"apart": {"Ti(NH2)F4*": "Ti to 1 N and 4 Ti; F to 1 Ti (×3); N to 1 Ti", "Ti(HF)(NH)F3*": "Ti to 1 N and 4 Ti; F to 1 Ti (×3); N to 1 Ti"}, "along_the_path": {"before": {"eV_against_the_top_on_the_structures_mesh": -1.68, "parting_N6–H7_Å": 1.02, "forming_F5–H7_Å": 3.03, "bonded": "Ti to 1 N and 4 Ti; F to 1 Ti (×3); N to 1 Ti"}, "top": {"eV_against_the_top_on_the_structures_mesh": 0.0, "parting_N6–H7_Å": 1.38, "forming_F5–H7_Å": 1.13, "bonded": "Ti to 1 N and 4 Ti; F to 1 Ti (×3); N to 1 Ti"}}, "at_the_top": {"bonds_to_the_slab_Å": {"Ti1–N(s)": [1.96], "Ti1–Ti(s)": [2.88, 2.98, 3.0, 3.0], "F2–Ti(s)": [2.06], "F3–Ti(s)": [2.06], "F4–Ti(s)": [2.06], "N6–Ti(s)": [2.07]}, "own_bonds_Å": {"Ti1–F2": 1.96, "Ti1–F3": 2.01, "Ti1–F4": 1.98, "Ti1–F5": 2.15, "Ti1–N6": 1.96, "Ti1–H7": 2.03, "F5–H7": 1.13, "N6–H8": 1.03}, "bader_charge_e": -1.2, "bader_charges_e": {"Ti1": 2.08, "F2": -0.72, "F3": -0.73, "F4": -0.73, "F5": -0.71, "N6": -1.32, "H7": 0.59, "H8": 0.34}, "work_function_eV": {"clean": 3.17, "with_it": 4.64}, "d_band_centre_of_the_bonded_atoms_when_clean_eV": 0.79, "largest_move_of_a_slab_atom_Å": 0.25, "wavenumbers_cm-1": "763i 94 124 139 154 175 192 213 248 254 281 309 336 392 417 449 481 520 583 659 758 1200 1642 3371", "structure_Å": "Ti1 0.00 0.00 1.99; F2 1.94 0.30 2.00; F3 0.33 -1.98 2.03; F4 -1.92 -0.50 2.01; F5 0.11 0.59 4.05; N6 -0.51 1.89 2.13; H7 -0.09 1.47 3.38; H8 -1.44 2.20 2.43; Ti(s) -2.17 -0.47 -0.03; Ti(s) -0.43 2.12 0.08; Ti(s) 2.14 0.39 -0.04; Ti(s) 0.41 -2.19 -0.02; N(s) -0.01 -0.03 0.03"}}, "run_times": ["a search for a fragment's poses with the learned potential PET-MAD (104 atoms): 449 s on 16 vCPUs (AMD EPYC).", "a search for a step's saddles with the learned potential PET-MAD (104 atoms): 1,318 s on 16 vCPUs (Intel Xeon).", "rev-vdW-DF2 search for a saddle and its ends in our DFT code, with the learned potential PET-MAD choosing the steps (104 atoms): 3,762 s on 16 vCPUs (Intel Xeon).", "rev-vdW-DF2 relaxation of a slab in our DFT code (96 atoms): 72 s on 16 vCPUs (Intel Xeon).", "rev-vdW-DF2 single point on a slab in our DFT code, with a search for lower electronic states, 3 runs (96 to 104 atoms): 53 to 353 s each on 16 vCPUs (AMD EPYC, Intel Xeon).", "r²SCAN+rVV10 single point on a slab in our DFT code, with a search for lower electronic states, 2 runs (96 to 104 atoms): 141 to 214 s each on 16 vCPUs (AMD EPYC, Intel Xeon).", "optB88-vdW single point on a slab in our DFT code, with a search for lower electronic states, 2 runs (96 to 104 atoms): 53 to 61 s each on 16 vCPUs (AMD EPYC).", "RPBE single point on a slab in our DFT code, with a search for lower electronic states, 2 runs (96 to 104 atoms): 113 to 125 s each on 16 vCPUs (Intel Xeon).", "searches for saddles and their ends with a learned potential, and not DFT (104 atoms): 26 s on one shared H100.", "rev-vdW-DF2 force constants of an adsorbate by finite differences in our DFT code, 2 runs (104 atoms): 313 to 436 s each on 16 vCPUs (AMD EPYC, Intel Xeon)."]}